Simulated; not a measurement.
{"formula": "Sr2SnS4", "space_group": "Pnma", "property": "electric field gradients and quadrupole couplings", "method": {"name": "r²SCAN+rVV10", "program": "dft", "known_error": "In our tests on 74 crystals, 83 quadrupole couplings of various elements lay typically 10% from the measured ones, and within 25% four times in five, though small ones can be far off."}, "notes": ["The gradients are for atoms at rest. Vzz is the tensor's principal value of largest size. A coupling is the size of eQVzz/h, for the isotope's tabulated quadrupole moment Q (Stone, IAEA, INDC(NDS)-0833, 2021). A site's number counts its element's sites in the structure's order.", "Spin–orbit coupling is left out, which can move the gradients at and beside Sn. In our tests it moved some heavy elements' by next to nothing, and Bi's in Bi₂Se₃ by over half.", "The remaining notes are on the crystal's structure and ground state.", "The gap in r²SCAN+rVV10 is typically 20 to 30% too narrow, by our tests."], "structure": {"cell": {"a": 14.446, "b": 8.673, "c": 6.719}, "sites": [["Sr", "4a", 0, 0, 0], ["Sr", "4c", 0.2249, 0.25, 0.4839], ["Sn", "4c", 0.4049, 0.25, 0.9131], ["S", "4c", 0.058, 0.25, 0.7305], ["S", "4c", 0.4072, 0.25, 0.2661], ["S", "8d", 0.1702, 0.5337, 0.2571]], "relaxed_in": "r²SCAN+rVV10", "starting_structure": "a guess, made by putting other elements into another crystal's structure, and relaxing or resizing it with learned potentials"}, "values": {"sites": {"Sr1": {"Vzz_1e21_V_per_m2": -3.21, "asymmetry": 0.63, "isotope": "87Sr", "quadrupole_coupling_size_MHz": 23.7, "highest_NQR_line_MHz": 3.81}, "Sr2": {"Vzz_1e21_V_per_m2": 2.98, "asymmetry": 0.11, "isotope": "87Sr", "quadrupole_coupling_size_MHz": 22.0, "highest_NQR_line_MHz": 3.66}, "Sn": {"Vzz_1e21_V_per_m2": -3.57, "asymmetry": 0.47}, "S1": {"Vzz_1e21_V_per_m2": 13.2, "asymmetry": 0.09, "Vzz_axis": "towards a neighbouring Sn", "isotope": "33S", "quadrupole_coupling_size_MHz": 22.2, "highest_NQR_line_MHz": 11.1}, "S2": {"Vzz_1e21_V_per_m2": 14.9, "asymmetry": 0.09, "Vzz_axis": "along c (towards a neighbouring Sn)", "isotope": "33S", "quadrupole_coupling_size_MHz": 25.1, "highest_NQR_line_MHz": 12.6}, "S3": {"Vzz_1e21_V_per_m2": 13.7, "asymmetry": 0.02, "Vzz_axis": "towards a neighbouring Sn", "isotope": "33S", "quadrupole_coupling_size_MHz": 23.1, "highest_NQR_line_MHz": 11.5}}}, "ground_state": {"method": "r²SCAN+rVV10", "program": "dft", "energy_above_hull_meV_per_atom": 22, "magnetic_order": "none"}, "notes_on_the_results": {"notes": ["By Löwdin's projections, S1's p orbital along the axis of Vzz holds 1.37 electrons, and the two across it 1.71 each on average; S2's p orbital along the axis of Vzz holds 1.33 electrons, and the two across it 1.73 each on average; S3's p orbital along the axis of Vzz holds 1.36 electrons, and the two across it 1.71 each on average. These counts move charge from anions to cations, so they compare only between sites with like neighbours, and to about 0.03 electron. In our tests such counts followed large changes of a gradient, but not always those of about 10%."]}, "run_times": {"this_property": ["r²SCAN+rVV10 single point with electric field gradients (28 atoms, 48 k-points): 20 s on 16 vCPUs (AMD EPYC).", "r²SCAN+rVV10 single point (28 atoms, 48 k-points): 25 s on 16 vCPUs (AMD EPYC).", "Together these used 12 vCPU-minutes."]}}